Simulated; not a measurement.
{"formula": "KTlRuBr6", "space_group": "P-31c", "property": "Bader charges", "method": {"name": "r²SCAN+rVV10, with Bader's analysis of the density", "program": "our DFT code", "known_error": "In our tests on over 100 crystals, our DFT code's and VASP's mean charges of an element differed by 0.01 e in the median, and by about 0.3 e at most, in perchlorates, where our DFT code's match a calculation with all the electrons."}, "notes": ["A Bader charge is not an oxidation state: in a salt it's usually smaller, and in an alloy it also counts how the atoms share the space.", "Our own script averages the atoms' charges, and gives any maximum of the density on a bond between two like atoms of a non-metal or metalloid to those atoms.", "The values leave out spin–orbit coupling."], "caution": "The crystal's structure or ground state is in some doubt; see the notes after the results.", "structure": {"cell": {"a": 7.067, "c": 13.321}, "sites": [["K", "2b", 0, 0, 0], ["Tl", "2c", "1/3", "2/3", 0.25], ["Ru", "2d", "2/3", "1/3", 0.25], ["Br", "12i", 0.0403, 0.3834, 0.6413]], "relaxed_in": "r²SCAN+rVV10", "starting_structure": "a calculated one from the Alexandria database"}, "values": {"mean_charges_e": {"K": 0.85, "Tl": 0.97, "Ru": 0.86, "Br": -0.45}, "mean_basin_volumes_Å3": {"K": 21.7, "Tl": 23.0, "Ru": 14.9, "Br": 37.3}}, "ground_state": {"method": "r²SCAN+rVV10", "program": "our DFT code", "energy_above_hull_meV_per_atom": 71, "magnetic_order": "none"}, "notes_on_the_results": {"notes": ["The remaining notes are on the crystal's structure and ground state.", "At its size, the gap in r²SCAN+rVV10 is typically 20 to 40% too narrow, by our tests, and can be under half the real one."]}, "run_times": {"this_property": ["Our DFT code, r²SCAN+rVV10 single point with Bader charges (18 atoms, 75 k-points): 17 s on 16 vCPUs (Intel Xeon)."]}}